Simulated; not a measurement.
{"formula": "ScCo4Sb2", "space_group": "P4_2/mnm", "property": "plasma frequency and Fermi velocity", "method": {"name": "r²SCAN", "program": "The DFT code and BoltzTraP2 26.3.1", "known_error": "In our tests on 28 metals, its plasma frequencies missed the measured ones by 13% in the median and were mostly too high, most of all in the magnets Fe and FeSn, at 1.7 and 2.6 times the measured."}, "notes": ["BoltzTraP2 interpolated the bands from 240 irreducible k-points. The sums over the Fermi surface are at 300 K, without spin–orbit coupling. The plasma frequency is Drude's, unscreened. All electrons are taken to have one mean free path λ, which isn't calculated. Correlations that make electrons heavier are left out.", "These are the figures of the magnetic order that is given, and can change much with that order.", "The remaining notes are on the crystal's structure and ground state.", "r²SCAN puts the magnetic metals Cr, Fe and Co too low in energy beside many of their compounds, so one that has been made can seem unstable, most of all where that element is among its competing phases.", "r²SCAN can give a metal moments that are too large, or that the real one lacks, and can choose the wrong order."], "structure": {"cell": {"a": 7.309, "c": 4.104}, "sites": [["Sc", "2a", 0, 0, 0], ["Co", "8i", 0.1299, 0.5984, 0], ["Sb", "4f", 0.2885, 0.2885, 0]], "relaxed_in": "r²SCAN", "starting_structure": "a guess, made by putting other elements into a structure that a learned potential had relaxed, and scaling its cell"}, "values": {"plasma_frequency_eV": 2.44, "rms_fermi_velocity_1e5_m_per_s": 2.63, "resistivity_times_mean_free_path_1e-16_ohm_m2": 27.8, "lowest_plasma_frequency_eV": 1.76, "highest_plasma_frequency_eV": 3.42, "resistivity_times_mean_free_path_along_best_axis_1e-16_ohm_m2": 14.7, "resistivity_times_mean_free_path_along_worst_axis_1e-16_ohm_m2": 50.3, "spin_polarisation_of_current_percent": 57}, "ground_state": {"method": "r²SCAN", "program": "dft", "energy_above_hull_meV_per_atom": 209, "magnetic_order": "ferromagnetic"}, "notes_on_the_results": {"notes": ["The plasma frequency is 1.76 eV in the ab plane and 3.42 along c, with a root mean square of 2.44.", "The resistivity times λ is 50.3 × 10⁻¹⁶ Ω m² in the ab plane and 14.7 along c, with a harmonic mean of 27.8.", "The mean plasma frequency is 2.17 eV for the majority spin and 1.13 eV for the minority spin, which add in squares. In these sums the two spins have 0.13 and 0.39 states per eV and atom, with root-mean-square velocities of 4.66 and 1.40 × 10⁵ m/s. With one relaxation time, the current's spin polarisation is 57%, in favour of the majority spin."]}, "run_times": {"this_property": ["r²SCAN single point with band energies, 5 runs (14 atoms, 384 k-points, spin-polarised): from 27 s (bands at 110 k-points) to 75 s (bands at 240 k-points) on 16 vCPUs (Intel Xeon), summing to 4.4 min.", "BoltzTraP2, band interpolation and Boltzmann transport, 3 runs (14 atoms): from 5 s (16 bands, 48 irreducible k-points) to 6 s (17 bands, 110 irreducible k-points) on 4 vCPUs (Intel Xeon), summing to 16 s.", "Together these used 71 vCPU-minutes."]}}